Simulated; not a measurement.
{"formula": "Sr2Cu2CoO2S2", "space_group": "I4/mmm", "property": "vacancy", "of": {"defect": "Cu vacancy", "charge": 0}, "method": {"name": "r²SCAN supercell, relaxed in a fixed cell", "program": "dft", "known_error": "In 25 pure metals the vacancy's energy was 0.3 eV from the measured one on average and up to 1.1 eV off, and five vacancies other than O's in compounds with a gap were 0.2 to 1.1 eV too low; no alloy or metallic compound was checked, and of magnetic compounds only two oxides, whose O vacancies were 0.3 and 0.9 eV too high."}, "notes": ["It is in an antiferromagnetic supercell of 72 atoms that repeats every 11.0 Å.", "This functional tends to spread holes that may really be localised, with a distortion and a deep level, and no starting structure was made to localise a single one.", "Only the neutral defect was calculated, though in a crystal with a gap a charged one may cost less.", "The remaining notes are on the crystal's structure and ground state.", "r²SCAN can choose the wrong magnetic order, or give one to a crystal that really has none.", "r²SCAN puts the magnetic metals Cr, Fe and Co too low in energy beside many of their compounds, so this crystal's energy above the hull may be too high."], "caution": "Some of these results are doubtful; see the notes after them.", "structure": {"cell": {"a": 3.94, "c": 18.192}, "sites": [["Sr", "4e", 0, 0, 0.4076], ["Cu", "4d", 0, 0.5, 0.25], ["Co", "2a", 0, 0, 0], ["O", "4c", 0, 0.5, 0], ["S", "4e", 0, 0, 0.174]], "relaxed_in": "r²SCAN", "starting_structure": "a measured one from the Crystallography Open Database"}, "values": {"formation_energy_with_its_atom_put_in_its_element_eV": 0.01, "the_same_with_no_atom_moved_eV": 0.2, "element_as": "fcc Cu (space group Fm-3m)", "change_of_net_moment_muB": null}, "ground_state": {"method": "r²SCAN", "program": "dft", "energy_above_hull_meV_per_atom": 65, "magnetic_order": "antiferromagnetic"}, "notes_on_the_results": {"notes": ["Relaxing moves the nearest atoms: 4 S by 0.06 Å outwards on average; 4 Cu by 0.10 Å inwards on average.", "It has a net moment of 0.06 μB. This cell's electrons don't divide between the spins in whole numbers, as a lone defect's would, so its moment is unsure. The crystal's gap in r²SCAN is 1.36 eV, and the vacancy leaves 1.0 holes in the valence band or near it. Electrons or holes crowd the band of so small a cell, and an estimate of that, 0.07 eV, has been taken off the energy.", "A learned potential (PET-OMat) gave DFT its first guess, and found no other low minimum by pushing the atoms around this vacancy. The potential also relaxed nearby atoms of other elements into the empty site. Only its lowest result was a further starting structure for DFT, with one Co moved in from 5.0 Å away. That gave no clearly lower form. No run began with a new bond between the anions around the site that the Co left, which might lower the form with the moved Co. Also relaxed: the same site from a starting structure with another element's atom in the empty site, 1.18 eV higher (its largest move is Co's 4.98 Å and its shortest new contact is Co–S at 2.32 Å).", "The crystal lies above a mixture that has elemental Cu, so Cu's chemical potential in it may be above the element's, which would raise the energy by as much.", "The remaining notes are on the crystal's structure and ground state.", "In its magnetic order, a distortion strains the crystal by up to 0.9%, which is averaged out in the structure that is given.", "Without a U, the gap in r²SCAN of a compound with moments on an open d shell can be several times too narrow."]}, "run_times": {"this_property": ["The learned potential PET-OMat, relaxations of a supercell with a vacancy (71 atoms, 1 defect position): 34 s on 16 vCPUs (AMD EPYC).", "r²SCAN relaxation in a fixed cell, 2 runs (6 k-points, spin-polarised): 69 s (72 atoms, 5 steps) and 11 min (71 atoms, 16 steps) on 16 vCPUs.", "r²SCAN single point, 4 runs (spin-polarised): from 81 s (71 atoms, 6 k-points) to 8.7 min (72 atoms, 18 k-points) on 16 vCPUs (Intel Xeon), summing to 18 min.", "r²SCAN single point, 2 runs (18 atoms, spin-polarised): 61 s (24 k-points) and 1.7 min (72 k-points) on 4 vCPUs (Intel Xeon).", "r²SCAN relaxation in a fixed cell (71 atoms, 6 k-points, spin-polarised, 11 steps): 11 min on 16 vCPUs (Intel Xeon).", "r²SCAN single point (71 atoms, 6 k-points, spin-polarised): 19 min on 4 vCPUs (Intel Xeon).", "Together these used 13 vCPU-hours.", "Its runs, timed or not, include those on the perfect crystal, but not any shared ones behind its element's energy.", "Besides those, the learned potential PET-OMat, relaxations with an atom of another element moved into the empty site: 11 min on 16 vCPUs (AMD EPYC), for 64 vacancies at once."]}}